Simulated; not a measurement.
{"formula": "W3MoSe8", "space_group": "P-6m2", "property": "surface energy and band edges", "of": {"face": "(0 0 0 1)", "terminations": ["Se, with W at 1.67 Å, Se at 3.33 Å, Se at 6.57 Å, W at 8.24 Å, Se at 9.90 Å, Se at 13.14 Å and Mo at 14.80 Å beneath it as cut", "Se, with W at 1.66 Å, Se at 3.33 Å, Se at 6.57 Å and Mo at 8.23 Å beneath it as cut"]}, "method": {"name": "r²SCAN+rVV10 on a slab, with HSE06 for the band edges that are marked so", "program": "dft", "known_error": "In our tests on ten faces, ionisation energies were on average 0.4 eV off in HSE06 and 0.8 in r²SCAN, and up to 1.1 and 1.7 too low (MgO), and seven faces' affinities 0.3 and 0.4 eV off on average, and up to 0.9 and 1.2; the surface energy is untested."}, "notes": ["Layers, chains or molecules can stay where they began, with forces under the limit, so the outer atoms' moves are unsure.", "The cut breaks no bond between nearest neighbours.", "The slab's two sides differ, so its energy and stress are their means, and any pair of numbers is in the order of the terminations.", "The slab is bare and stoichiometric. A learned potential (PET-OMat) chose its cut, and r²SCAN+rVV10 relaxed it from the crystal's own positions, with its middle held. A reconstruction may have been missed.", "The values leave out spin–orbit coupling."], "caution": "The crystal's structure or ground state is in some doubt; see the notes after the results.", "values": {"mean_surface_energy_J_per_m2": 0.2, "cleavage_energy_meV_per_A2": 24.7, "ionisation_energy_eV": [5.05, 5.05], "electron_affinity_eV": [4.01, 4.01], "ionisation_energy_hse06_eV": [5.21, 5.21], "electron_affinity_hse06_eV": [3.78, 3.78], "mean_tensile_surface_stress_averaged_over_directions_N_per_m": 0.0, "outer_atoms_move_out_from_slab_middle_A": [{"Se": 0.0}, {"Se": 0.0}]}, "structure": {"cell": {"a": 3.301, "c": 26.27}, "sites": [["W", "1a", 0, 0, 0], ["W", "2h", "1/3", "2/3", 0.2502], ["Mo", "1b", 0, 0, 0.5], ["Se", "2g", 0, 0, 0.1868], ["Se", "2g", 0, 0, 0.3136], ["Se", "2h", "1/3", "2/3", 0.0634], ["Se", "2h", "1/3", "2/3", 0.4369]], "relaxed_in": "r²SCAN+rVV10", "starting_structure": "a calculated one from the Alexandria database", "slab": {"atoms": 24, "thickness_A": 52.5, "surface_cell": {"a": 3.3, "b": 3.3, "gamma": 120.0}}}, "ground_state": {"method": "r²SCAN+rVV10", "program": "dft", "energy_above_hull_meV_per_atom": 1, "magnetic_order": "none"}, "notes_on_the_results": {"notes": ["Another cut of this face gives 0.2 J/m², as the mean of its two sides.", "The remaining notes are on the crystal's structure and ground state.", "The crystal's relaxation began in space group P3m1 with 12 atoms in the primitive cell, and ended within 0.03 Å of the higher symmetry of space group P-6m2.", "At its size, the gap in r²SCAN+rVV10 is typically 20 to 40% too narrow, by our tests, and can be under half the real one."]}, "run_times": {"this_property": ["The learned potential PET-OMat, first guess at the structure, which DFT may not use (12 atoms): 10 s on 4 vCPUs (Intel Xeon).", "The learned potential PET-OMat, screening and relaxations of candidate slabs, 2 runs: 2.4 min (at most 176 atoms, 1 face) and 5.8 min (at most 128 atoms, 14 faces) on 16 vCPUs (AMD EPYC).", "r²SCAN+rVV10 single point, 9 runs: from 7 s (12 atoms, 16 k-points, cell with vacuum) to 41 s (24 atoms, 49 k-points, cell with vacuum) on 4 vCPUs (AMD EPYC), summing to 3.5 min.", "r²SCAN+rVV10 relaxation in a fixed cell, 2 runs (12 atoms, 25 k-points, cell with vacuum): 14 s (4 steps) and 16 s (3 steps) on 4 vCPUs (AMD EPYC).", "r²SCAN+rVV10 relaxation in a fixed cell, 2 runs (24 atoms, 25 k-points, cell with vacuum, 2 steps): 12 to 13 s each on 16 vCPUs (AMD EPYC).", "r²SCAN+rVV10 single point with band energies, 2 runs (24 atoms, 49 k-points, bands at 19 k-points, cell with vacuum): 24 to 25 s each on 16 vCPUs (AMD EPYC).", "r²SCAN+rVV10 single point with band energies, 2 runs (12 atoms, bands at 1 k-point): 11 s (64 k-points) and 11 s (49 k-points) on 4 vCPUs (AMD EPYC).", "HSE06 single point with band energies (12 atoms, 64 k-points, bands at 3 k-points): 60 s on 16 vCPUs (AMD EPYC).", "HSE06 single point, 2 runs (12 atoms, 16 k-points, cell with vacuum): 28 to 30 s each on 16 vCPUs (AMD EPYC).", "Together these used 3.3 vCPU-hours.", "These runs were for 2 cuts of its faces together."]}}